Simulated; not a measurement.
{"formula": "NbPtGa", "space_group": "P6_3/mmc", "property": "relaxed structure and formation energy", "method": {"name": "r²SCAN", "program": "our DFT code", "known_error": "On alloys and other crystals with few anions or none in our tests, it missed measured formation enthalpies by 0.05 eV per atom and volumes by 1.5% on average. Its competing phases and elements may have used any of our builds. Put on one zero, their energies agreed within 0.13 meV per atom in nine of ten, but about one magnetic run in fifty ended in another state."}, "notes": ["A learned potential took the relaxation's first steps, and DFT finished it. No distortion of lower symmetry was looked for, except any that an order of spins or orbitals brings, so the crystal may be unstable against one.", "The values with spin–orbit coupling rest on a further run, with no atom moved. All the others leave it out. In our tests on six compounds, our DFT code and VASP differed by 0.01 eV per atom on average in the coupling's effect on the formation energy.", "The hull is built from a list of measured and predicted phases of these elements, in the same method. Most of those were relaxed by a learned potential and then loosely by DFT, which in a few left the potential's cell as it was.", "In our tests the cohesive energies of 22 transition metals missed by 0.4 eV per atom on average, and a compound carries its elements' errors in proportion.", "The states at the Fermi level are averaged over about 0.1 eV.", "The formation energy is relative to bcc Nb, fcc Pt and α-Ga."], "structure": {"cell": {"a": 4.43, "c": 5.569}, "sites": [["Nb", "2a", 0, 0, 0], ["Pt", "2c", "1/3", "2/3", 0.25], ["Ga", "2d", "1/3", "2/3", 0.75]], "relaxed_in": "r²SCAN", "before_relaxation": {"source": "a calculated one from the Alexandria database", "space_group": "P6_3/mmc", "cell": {"a": 4.473, "c": 5.588}, "sites": [["Nb", "2a", 0, 0, 0], ["Pt", "2c", "1/3", "2/3", 0.25], ["Ga", "2d", "1/3", "2/3", 0.75]]}}, "values": {"formation_energy_eV_per_atom": -0.639, "energy_above_hull_meV_per_atom": 84, "cohesive_energy_eV_per_atom": 5.62, "band_gap_eV": 0.0, "states_at_fermi_level_per_eV_per_atom": 0.55, "unenhanced_sommerfeld_coefficient_mJ_per_K2_per_mol_of_atoms": 1.29, "density_g_per_cm3": 12.55, "volume_Å3_per_atom": 15.78, "magnetic_order": "none", "formation_energy_with_spin_orbit_eV_per_atom": -0.629, "band_gap_with_spin_orbit_eV": 0.0, "states_at_fermi_level_with_spin_orbit_per_eV_per_atom": 0.55, "dimensions_of_bonding": 3, "is_polar": false, "nearest_neighbours_Å": {"Pt–Ga": 2.56, "Nb–Nb": 2.78}, "neighbours": {"Nb": "2 Nb at 2.78 Å, 6 Pt at 2.91 Å and 6 Ga at 2.91 Å", "Pt": "5 Ga (3 at 2.56 and 2 at 2.78 Å) and 6 Nb at 2.91 Å", "Ga": "5 Pt (3 at 2.56 and 2 at 2.78 Å) and 6 Nb at 2.91 Å"}, "shortest_distances_of_other_pairs_Å": {"Pt–Pt": 3.78, "Ga–Ga": 3.78}, "lowest_mixture_of_other_formulas": [{"formula": "Nb3Pt4Ga2", "space_group": "C2/m", "share_of_atoms": 0.6, "formation_energy_eV_per_atom": -0.75, "structure_is_by_analogy": true}, {"formula": "Nb2PtGa3", "space_group": "P6_3/mmc", "share_of_atoms": 0.4, "formation_energy_eV_per_atom": -0.567, "structure_is_from": "Alexandria"}], "energy_above_that_mixture_meV_per_atom": 38}, "notes_on_the_results": {"notes": ["The crystal lies 84 meV per atom above another structure of this formula, one from Alexandria in space group F-43m. That structure has a formation energy of −0.723 eV per atom and 18.2 Å³ per atom, and is listed with 3 atoms in its primitive cell. On its own mesh of k-points, that structure's gap is 0.9 eV in r²SCAN (a full calculation, which looks between those k-points, may find it up to 1 eV narrower, or closed).", "No lower state came from starting with parallel or opposed spins."]}, "run_times": {"relaxation_and_ground_state": ["The learned potential PET-MAD, first guess at the structure, which DFT may not use (6 atoms): 12 s on 4 vCPUs (AMD EPYC).", "Our DFT code, r²SCAN single point, 9 runs: from 5 s (6 atoms, 448 k-points, light settings) to 53 s (12 atoms, 256 k-points, spin-polarised, light settings) on 4 vCPUs, summing to 1.9 min.", "Our DFT code, r²SCAN single point, 3 runs (12 atoms, spin-polarised, light settings): from 10 s (256 k-points) to 15 s (224 k-points) on 16 vCPUs, summing to 35 s.", "Our DFT code, r²SCAN relaxation, 2 runs (6 atoms): 14 s (567 k-points, 5 steps) and 15 s (1,089 k-points, 4 steps) on 4 vCPUs (Intel Xeon).", "Our DFT code, r²SCAN single point with band energies (6 atoms, 567 k-points, bands at 201 k-points): 25 s on 4 vCPUs (Intel Xeon).", "Our DFT code, r²SCAN single point with density of states (6 atoms, 294 k-points, 2,352-point k-mesh for the density of states): 11 s on 4 vCPUs (Intel Xeon).", "Our DFT code, r²SCAN+SOC single point with density of states (6 atoms, 294 k-points, 2,352-point k-mesh for the density of states): 19 s on 16 vCPUs (Intel Xeon).", "Together these used 27 vCPU-minutes."]}}